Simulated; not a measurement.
{"formula": "Ba2Pd6GeBi", "space_group": "C2/m", "property": "orbital make-up of the electronic states", "method": {"name": "r²SCAN, with Löwdin's projections of the states", "program": "our DFT code", "known_error": "In our tests on 61 crystals, our DFT code and VASP agreed within 0.05 eV on a centre and 1 point on a share nine times in ten, but another choice of orbitals often changes a share by 10 to 60% of itself, and typically moves a centre by 0.1 eV, or by 0.3 for an early metal's d and 0.7 for a metal's p."}, "notes": ["Our DFT code projects the states on free atoms' orbitals, made orthogonal by Löwdin's method, and our own script averages over energy, so counts and shares are approximate.", "A shell's centre is the mean energy of the middle 80% of its filled states, over all its element's atoms, and its marks are the means around their 10% and 90% points. Its count includes its share of the bonds, so a formally empty shell has one too.", "Energies are from the Fermi level, and states are counted down to −12 eV, or −17 for Ba 5p, Ge 4s, Ge 4p, Bi 6s and Bi 6p. A shell may have gaps between its marks, so its centre is a mean and needn't be a level. Weight in a distant band can pull a mark far out, and the centre too.", "Densities of states are of both spins, and are converged to about 5%, except beside narrow peaks and in dips. Those at the Fermi level are averaged over about 0.1 eV, so beside a steep edge they take in its tail.", "The rest of the states lies in shells that aren't named, such as most elements' outer s, or in no orbital, as between the atoms. Most metals' empty p shells aren't projected on, so their neighbours' counts and shares take in part of that weight.", "The empty d shell of Ba is projected on for the shares, and not for the counts.", "The d shell of Ba is wide enough to take in part of the neighbours' states, so its weight at the Fermi level can be too high.", "These states are calculated without spin–orbit coupling, which would split Ba 5p and Bi 6p."], "values": {"filled_shells": {"Ba 5p": {"electrons_per_atom": 6.0, "centre_eV": -13.61, "lower_mark_eV": -13.7, "upper_mark_eV": -13.3}, "Pd 4d": {"electrons_per_atom": 9.5, "centre_eV": -2.74, "lower_mark_eV": -4.2, "upper_mark_eV": -1.5}, "Ge 4s": {"electrons_per_atom": 1.4, "centre_eV": -9.32, "lower_mark_eV": -9.6, "upper_mark_eV": -4.7}, "Ge 4p": {"electrons_per_atom": 3.0, "centre_eV": -3.28, "lower_mark_eV": -5.5, "upper_mark_eV": -0.6}, "Bi 6s": {"electrons_per_atom": 1.7, "centre_eV": -11.46, "lower_mark_eV": -11.8, "upper_mark_eV": -7.5}, "Bi 6p": {"electrons_per_atom": 3.8, "centre_eV": -2.93, "lower_mark_eV": -5.3, "upper_mark_eV": -0.4}}, "states_at_the_fermi_level_per_eV_per_atom": 0.42, "mean_states_per_eV_per_atom_in_ranges_from_the_fermi_level": {"−1.5 to 0 eV": 0.58, "−0.3 to 0 eV": 0.5, "0 to 0.3 eV": 0.36, "0 to 1.5 eV": 0.37}, "shares_at_the_fermi_level_percent": {"Pd 4d": 39, "Bi 6p": 17, "Ge 4p": 14, "Ba 5d": 12, "Bi 6s": 1, "Ge 4s": 1, "the rest": 17}, "states_at_the_fermi_level_per_eV_per_atom_of_its_element": {"Ba 5d": 0.24, "Pd 4d": 0.27, "Ge 4s": 0.025, "Ge 4p": 0.59, "Bi 6s": 0.04, "Bi 6p": 0.69}}, "structure": {"cell": {"a": 12.269, "b": 5.762, "c": 8.576, "beta": 129.02}, "sites": [["Ba", "4i", 0.2558, 0, 0.7152], ["Pd", "4i", 0.2442, 0, 0.112], ["Pd", "8j", 0.0288, 0.2435, 0.7912], ["Ge", "2a", 0, 0, 0], ["Bi", "2d", 0, 0.5, 0.5]], "relaxed_in": "r²SCAN", "starting_structure": "a calculated one from the Alexandria database"}, "ground_state": {"method": "r²SCAN", "program": "our DFT code", "energy_above_hull_meV_per_atom": 33, "magnetic_order": "none"}, "notes_on_the_results": {"notes": ["Within 1.5 eV of the Fermi level the density of states, per eV and atom and averaged over about 0.1 eV, is highest (1.42) at the lower end of that range. Within 1.5 eV of the Fermi level it is lowest (0.21) at −0.65 eV."]}, "run_times": {"this_property": ["Our DFT code, r²SCAN single point with density of states, 2 runs (10 atoms, 7×7×7 k-mesh, 13×13×13 k-mesh for the density of states): 78 to 80 s each on 16 vCPUs (AMD EPYC).", "Of these, the runs added for the analysis of the shells (methods run: r²SCAN) used 21 vCPU-minutes.", "Of these, the runs added for the analysis of the Fermi level (methods run: r²SCAN) used 21 vCPU-minutes.", "A calculation may also rest on runs that weren't added for it."]}}